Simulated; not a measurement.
{"formula": "Tl3NdY2Se6", "space_group": "C2/m", "property": "effective masses", "method": {"name": "r²SCAN+rVV10 without spin–orbit coupling or phonons, as the bare bands' conductivity masses, averaged over each edge's carriers at 300 K", "program": "Our DFT code and BoltzTraP2 26.3.1", "known_error": "We have no test with 4f electrons in the core, and in our tests against HSE06 with spin–orbit coupling, r²SCAN's mean masses were 8% off for the electrons of 12 semiconductors and 13% off for the holes of nine, which were mostly too light."}, "notes": ["A carrier's mass is the harmonic mean over directions.", "The distance to the next band is the least at one k-point, among the states within 0.1 eV of the edge.", "Spin–orbit coupling on its heavy atoms can change the masses markedly.", "Real 4f levels, which are left out, can lie within the gap, and then take the place of a band edge.", "Coordinates of k are in the reciprocal axes of the conventional cell.", "The remaining notes are on the crystal's structure and ground state.", "Nd is calculated as trivalent, with its 4f electrons held in the core, so their moment and levels are left out. Its PAW file is pslibrary's, regenerated with an added f projector that was set by agreement with VASP.", "The gap in r²SCAN+rVV10 is typically 20 to 30% too narrow, by our tests.", "The ground state's values with spin–orbit coupling are our DFT code's without it, plus the changes that VASP finds in r²SCAN, since our DFT code can't add it with our PAW files that hold 4f electrons in the core."], "structure": {"cell": {"a": 7.254, "b": 12.56, "c": 8.053, "beta": 107.47}, "sites": [["Tl", "2a", 0, 0, 0], ["Tl", "4g", 0, 0.3355, 0], ["Nd", "2d", 0, 0.5, 0.5], ["Y", "4h", 0, 0.1669, 0.5], ["Se", "4i", 0.2273, 0, 0.7071], ["Se", "8j", 0.2405, 0.3292, 0.7094]], "relaxed_in": "r²SCAN+rVV10", "starting_structure": "a calculated one from the Alexandria database"}, "values": {"electron_mass_mₑ": 0.79, "electron_masses_by_direction_mₑ": {"along a": 0.52, "along b": 0.58, "normal to the ab plane": 6.0}, "electron_density_of_states_mass_mₑ": 3.0, "effective_density_of_conduction_states_at_300_K_per_cm3": 1.3e+20, "conduction_bottom_at": "zone-boundary point k = (0.5, 0.5, −0.5)", "distance_to_the_next_conduction_band_eV": 0.05, "hole_mass_mₑ": 0.29, "hole_masses_by_direction_mₑ": {"normal to the ab plane": 0.17, "along a": 0.42, "along b": 0.42}, "hole_density_of_states_mass_mₑ": 0.3, "effective_density_of_valence_states_at_300_K_per_cm3": 4.2e+18, "valence_top_at": "zone-boundary point k = (0, 0, 0.5)", "distance_to_the_next_valence_band_eV": 1.03}, "ground_state": {"method": "r²SCAN+rVV10", "program": "our DFT code", "energy_above_hull_meV_per_atom": 2, "magnetic_order_without_4f_moments": "none"}, "run_times": {"this_property": ["Our DFT code, r²SCAN+rVV10 single point with band energies, 6 runs (12 atoms, 24 k-points): from 11 s (bands at 55 k-points) to 43 s (bands at 320 k-points) on 16 vCPUs, summing to 2.8 min.", "BoltzTraP2, band interpolation and Boltzmann transport (12 atoms, 4 bands, 698 irreducible k-points): 31 s on 4 vCPUs (AMD EPYC).", "Together these used 47 vCPU-minutes."]}}